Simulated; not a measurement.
{"title": "A matched pair for the selective deposition of Mo: MoOCl₄, with no inhibitor, on Mo(110) and on Si₂N₂O", "precursor": "MoOCl₄ [tetrachlorooxomolybdenum]", "co-reactant": "H₂ [hydrogen]", "series": ["Selective deposition: each precursor, with no inhibitor, on two surfaces. The first is bare Mo(110), and the second is amorphous Si₂N₂O with 1.7 NH₂, 3.4 OH and 3.4 NH per nm²", "Selective deposition: MoOCl₄ [tetrachlorooxomolybdenum], with no inhibitor, on two surfaces. The first is bare Mo(110), and the second is each member in turn"], "method": "Plane-wave PAW DFT, on periodic slabs. Learned potentials quenched any glass and proposed the poses and paths, and r²SCAN+rVV10 refined the lowest, so it gives the structures, bond lengths and charges. The other functionals' energies are single points on those structures, with hybrids only where the slab has a gap. A lower pose or path may exist, and only a few sorts of first reaction were searched.", "known_errors": "Such calculations failed our test of whether they predict a measured selectivity. A kinetic rule, which we fixed beforehand, turned their energies into a call of growth on one surface, on the other, or with no selectivity. It was right for 22 of 50 published cases (44%), where always saying “no selectivity” is right for 25. Of the 25 selective cases it got 6 and had 3 backwards, and it called 9 of the other 25 selective. Where all the functionals agreed it was right for 19 of 38. On 24 further cases it got 11, as does that same guess. This tests the slabs, the energies and that rule together, and says nothing of any one energy's accuracy. The simpler comparisons of rates that are given here weren't tested themselves, and neither they nor the methods' agreement should be read as a forecast of whether or where a film grows. Each surface is one small, ideal patch, which is taken to stay as it is. A rate is that of the most reactive site that was found, however scarce, so a face with few such sites can seem as reactive as one with many. Steps, grain boundaries, dirt, later reactions, the precursor's decomposition in the gas and the growth of nuclei are left out, so a ratio of first steps' rates isn't a film's selectivity. This method's transition states missed our check against measurements: r²SCAN+rVV10 put 18 of 19, mostly of small molecules on silicon and metals, lower against the gas than experiments do, and was off by 0.38 eV on average (76% of their mean size, or 3.7 decades in a rate at 250 °C), and rev-vdW-DF2 by 0.30 eV (59%). A second check judged r²SCAN+rVV10's mean errors by pass marks that we fixed beforehand. Its measurements are mostly of small molecules, and its desorptions mostly of weakly bound ones, near 200 K. The 55 free-energy barriers to desorption from metals were 22% off, mostly too high, which passes, but is no better than guessing one value for all (rev-vdW-DF2 was 30% off, mostly too low, and misses). Without Au and Ag r²SCAN+rVV10's error is 32%, which would miss. The 31 on bare oxides and graphite were 18% off, which passes (rev-vdW-DF2 was 29% off, and misses). The 20 prefactors of desorption were 1.5 decades off, mostly too high, which only just passes, but is no better than guessing one value for all. The 16 free-energy barriers to a first reaction on metals were 26% off, mostly too low, which misses (rev-vdW-DF2 was 26% off, mostly too low, and misses). The 14 free-energy barriers to a layer's decomposition on metals were 51% off, mostly too high, which misses, and is no better than guessing one value for all (rev-vdW-DF2 was 50% off, and misses). The worst was four times too high, in a perfect layer that left its fragments no free site, and 3 more layers gave no value. The 10 chances that a precursor reacts at a collision were 4.2 decades off, too high in 8, which misses, and is no better than guessing one value for all (rev-vdW-DF2 was 4.0 decades off, too high in 8, and misses). About half of those references are our estimates from the dose that saturates a face, whereas the calculation is for its best site. The 12 chances that H₂ or CH₄ reacts at a collision with a metal were 1.6 decades off, too high in 12, which passes (rev-vdW-DF2 was 1.0 decades off, too high in 10, and passes). The 43 full layers' densities were 27% off, which misses. On metals the outcome was right for 42 of 43 molecules that react on heating, and 18 of 27 that leave whole, which misses. Another 5 of its slowest cases hadn't ended. No rate was checked for a precursor of Mo, Ru or Hf, on a native oxide, or for any precursor on a layer. The Si₂N₂O slab isn't in its lowest form. The values here count from the slab as it was prepared, unless they say otherwise.", "definitions": "Energies are electronic ones, in eV, with no zero-point term. A binding energy, a top and a reaction energy count from the surface and the molecule apart, and are negative where they lie lower. A reaction's top is its highest saddle, or what stands in for one, and its products may lie higher still. Its barrier is that top above the whole molecule's bound state, as it's given. No barrier was searched between that state and the gas or a path's start, so the desorption barrier is taken as the binding's size. A reaction's values are those of the site where its path was followed, and its product may lie lower at another. A table of the fastest reaction's rates takes each method's own fastest at each temperature. A star marks what is bound to the surface, and ·H a molecule or ligand that has taken up a hydrogen.", "rates": {"about": "Rates are by transition-state theory, from each named method's energies on r²SCAN+rVV10's structures, with a value for each temperature. The spread is the range of the methods' logarithms. rev-vdW-DF2 and optB88-vdW are close kin, so their agreement shows little. Gases are ideal, with their translation, rigid rotation, symmetry number and spin. Calculated vibrations are r²SCAN+rVV10's harmonic ones, of the whole molecule and of the surface's light atoms that it engages. A small imaginary one counts as real, and any under 50 cm⁻¹ is raised to that. Estimated vibrations come from a rule of ours, which turns a gas's rigid motions into soft vibrations and is fitted to calculated ones, so their prefactors are only typical ones. On 919 calculated states, most of them outside that fit, it misses the free energy's thermal part by 12% on average (about 13-fold in a rate at 280 °C), and by far more with bulky ligands, so it's shifted to match a like calculated state where there is one. Every site is taken to cover 0.2 nm², to match the calculated one, to ignore its neighbours and to trap each molecule that strikes it while it's empty. Desorption follows from that by detailed balance. “At once” marks a constant over kT/h, about 10¹³ s⁻¹, where this theory fails and no spread is given. A reaction's rate is how fast an unreacted site is converted for good, if that were its only reaction. A product can fall back until its by-product leaves, or until a further step uses it up, which is assumed to take a second. Only the time that a site spends unreacted is counted, so a rate can exceed that step's. An H atom that splits off an arriving molecule on a metal is assumed not to return. The rate includes the wait for a molecule, so it can't exceed the collisions, and methods that all reach that limit may still differ on the barrier. Tunnelling, other conformers and a weakly bound molecule's free gliding are left out, so the spread isn't the whole error. These are single steps on an ideal face, and not rates of growth.", "celsius": [250, 400, 550], "pressures_Pa": {"precursor": 10, "co-reactant": 100}}, "surfaces": {"Mo(110)": {"is": "bare Mo(110)", "work_function_eV": {"r²SCAN+rVV10": 4.74}}, "Si₂N₂O": {"is": "amorphous Si₂N₂O with 1.7 NH₂, 3.4 OH and 3.4 NH per nm²", "note": "This is one patch of 1.2 nm² of one glass, whose sites differ from each other and from other patches'. Its top has tetrahedra that share an edge, which may be unusually reactive.", "slab's_band_edges_from_the_vacuum_eV": {"r²SCAN+rVV10": {"highest_filled": -5.58, "lowest_empty": -1.13}, "HSE06-D3(BJ)": {"highest_filled": -6.24, "lowest_empty": -1.03}}}}, "precursor_on_the_clean_surfaces": {"Mo(110)": {"cell": "1.12 nm², 64 atoms before the gas, 3×3 k-points and 540 eV", "doubts": ["Some of these results are doubtful; see the notes after them."], "whole_molecule": "No adsorbed state in which it stays whole is given.", "fastest_reaction_by_r²SCAN+rVV10_at_400_C": {"equation": "MoOCl₄ → MoOCl₃* + Cl*", "doubts": ["Some of these results are doubtful; see the notes after them."], "sort": "scission of its Mo–Cl bond", "bader_charge_of_the_gas's_atoms_at_its_end_e": -2.13, "reaction_energy_eV": {"r²SCAN+rVV10": -7.1, "rev-vdW-DF2": -6.48, "optB88-vdW": -6.42, "spread": "0.68 eV (10%)"}, "vibrations": "calculated", "notes_on_the_results": {"doubts": ["No barrier was found on the path to its product, so its rate is an upper limit."]}}, "log10_rate_of_the_fastest_reaction_per_site_per_second": {"r²SCAN+rVV10": [4.2, 4.1, 4.1], "rev-vdW-DF2": [4.2, 4.1, 4.1], "optB88-vdW": [4.2, 4.1, 4.1], "spread": [0.0, 0.0, 0.0]}, "other_reactions": [{"equation": "MoOCl₄ → MoCl₄* + O*", "doubts": ["Some of these results are doubtful; see the notes after them."], "r²SCAN+rVV10": {"top_eV": -6.28, "reaction_energy_eV": -8.04}, "notes_on_the_results": {"doubts": ["Its saddle is DFT's version of a proposed path's top, and wasn't joined to the reactants and the product, so a higher one may lie on the way.", "Its reaction energy is that of a lower form of the product, to which no way was calculated."]}}], "notes_on_the_results": {"doubts": ["No bound state of the whole molecule was found.", "The search for poses also met a reacted state (MoOCl₄ → MoOCl* + Cl* + Cl* + Cl*) at about -8.4 eV in r²SCAN+rVV10, below the bound molecule and every product on the surface that is given. No path to it is given, so the molecule may be held more firmly than these values and rates suggest."]}}, "Si₂N₂O": {"cell": "1.18 nm², 115 atoms before the gas, 1×1 k-points and 540 eV", "whole_molecule": {"held_by": "1 bond between its Mo and the face's O and 2 hydrogen bonds between its Cl and the face's H", "shortest_distances_Å": {"its Mo to the face's O": 2.41, "its Cl to the face's H": 2.47}, "bader_charge_of_the_bound_molecule_e": -0.1, "binding_energy_eV": {"r²SCAN+rVV10": -1.14, "rev-vdW-DF2": -0.97, "optB88-vdW": -1.21, "HSE06-D3(BJ)": -1.25, "spread": "0.28 eV (25%)"}, "vibrations": "calculated", "desorption": {"log10_prefactor_per_second_at_400_C": 16.9, "log10_rate_constant_per_second": {"r²SCAN+rVV10": [7.3, 9.5, 10.8], "rev-vdW-DF2": [8.9, 10.7, 11.8], "optB88-vdW": [6.6, 8.9, 10.3], "HSE06-D3(BJ)": [6.2, 8.6, 10.1], "spread": [2.7, 2.1, 1.7]}}}, "fastest_reaction_by_r²SCAN+rVV10_at_400_C": {"equation": "O–H* + MoOCl₄ → O–MoOCl₃* + HCl", "sort": "exchange of its Cl with the face's O–H", "lengths_at_its_top_Å": {"O–H, parting": 1.28, "Mo–Cl, parting": 2.35, "Mo–O, forming": 2.26}, "barrier_eV": {"r²SCAN+rVV10": 0.43, "rev-vdW-DF2": 0.37, "optB88-vdW": 0.42, "HSE06-D3(BJ)": 0.49, "spread": "0.12 eV (28%)"}, "top_eV": {"r²SCAN+rVV10": -0.71, "rev-vdW-DF2": -0.6, "optB88-vdW": -0.79, "HSE06-D3(BJ)": -0.76, "spread": "0.19 eV (27%)"}, "reaction_energy_with_the_by_product_in_the_gas_eV": {"r²SCAN+rVV10": -0.47, "rev-vdW-DF2": -0.41, "optB88-vdW": -0.57, "HSE06-D3(BJ)": -0.67, "spread": "0.26 eV (55%)"}, "desorption_barrier_of_the_by_product_eV": {"r²SCAN+rVV10": 0.74, "rev-vdW-DF2": 0.63, "optB88-vdW": 0.68, "HSE06-D3(BJ)": 0.72, "spread": "0.11 eV (15%)"}, "vibrations": "calculated", "log10_prefactor_per_second_at_400_C": 11.6, "notes_on_the_results": {"doubts": ["At its path's end the HCl has given its proton to another atom, so its desorption energy includes its forming again."]}}, "log10_rate_of_the_fastest_reaction_per_site_per_second": {"r²SCAN+rVV10": [4.1, 3.6, 2.8], "rev-vdW-DF2": [3.9, 2.9, 2.1], "optB88-vdW": [4.2, 3.9, 3.3], "HSE06-D3(BJ)": [4.2, 3.8, 3.1], "spread": [0.3, 1.0, 1.2]}, "other_reactions": [{"equation": "O–H* + MoOCl₄ → O–MoCl₄(OH)*", "doubts": ["Some of these results are doubtful; see the notes after them."], "r²SCAN+rVV10": {"top_eV": -0.04, "reaction_energy_eV": -0.41}, "notes_on_the_results": {"doubts": ["At 400 °C its product mostly falls back.", "Its product is only a shoulder just past the saddle, and no settled form of it was found.", "Its top is that of an earlier step, on the one way that DFT traced back from its path's start, and another way might be lower."]}}, {"equation": "N–H* + MoOCl₄ → N–MoOCl₃* + HCl", "doubts": ["Some of these results are doubtful; see the notes after them."], "r²SCAN+rVV10": {"top_eV": -0.22, "reaction_energy_with_the_by_product_in_the_gas_eV": -0.17}, "notes_on_the_results": {"doubts": ["Another proposed path, which might be lower, came to nothing in DFT."]}}]}}, "co_reactant_on_the_clean_surface": {"Mo(110)": {"cell": "1.12 nm², 64 atoms before the gas, 3×3 k-points and 510 eV", "whole_molecule": {"held_by": "2 bonds between its H and the face's Mo", "shortest_distances_Å": {"its H to the face's Mo": 1.88}, "its_most_stretched_bond": "H–H, by 17%", "bader_charge_of_the_bound_molecule_e": -0.17, "binding_energy_eV": {"r²SCAN+rVV10": -0.5, "rev-vdW-DF2": -0.4, "optB88-vdW": -0.35, "spread": "0.15 eV (30%)"}, "vibrations": "calculated", "desorption": {"log10_prefactor_per_second_at_400_C": 14.4, "log10_rate_constant_per_second": {"r²SCAN+rVV10": [10.2, 11.2, 11.7], "rev-vdW-DF2": [11.1, 11.9, 12.3], "optB88-vdW": [11.6, 12.3, 12.6], "spread": [1.4, 1.1, 0.9]}}}, "fastest_reaction_by_r²SCAN+rVV10_at_400_C": {"equation": "H₂ → H* + H*", "doubts": ["Some of these results are doubtful; see the notes after them."], "sort": "scission of its H–H bond", "lengths_at_its_top_Å": {"H–H, parting": 1.06}, "bader_charge_of_the_gas's_atoms_at_its_end_e": -0.98, "barrier_eV": {"r²SCAN+rVV10": 0.05, "rev-vdW-DF2": 0.07, "optB88-vdW": 0.08, "spread": "0.03 eV"}, "top_eV": {"r²SCAN+rVV10": -0.45, "rev-vdW-DF2": -0.34, "optB88-vdW": -0.27, "spread": "0.18 eV (40%)"}, "reaction_energy_eV": {"r²SCAN+rVV10": -1.62, "rev-vdW-DF2": -1.41, "optB88-vdW": -1.33, "spread": "0.29 eV (18%)"}, "vibrations": "calculated", "log10_prefactor_per_second_at_400_C": 13.0, "notes_on_the_results": {"doubts": ["By r²SCAN+rVV10 at 400 °C its H could return within a second, so its rate holds only if that H is carried off."]}}, "log10_rate_of_the_fastest_reaction_per_site_per_second": {"r²SCAN+rVV10": [6.2, 6.2, 6.1], "rev-vdW-DF2": [6.2, 6.1, 6.0], "optB88-vdW": [6.2, 6.0, 5.9], "spread": [0.0, 0.2, 0.2]}}}, "comparison": {"about": "These are calculated steps on ideal slabs, and no forecast of whether or where a film grows, even where the methods agree. A rule that we built on such steps called 22 of 50 published cases of selective deposition rightly (44%), where always saying “no selectivity” gets 25. What follows comes from the same states as the rates above. The precursor's uptake is how often an empty site gains it for at least a second. Where the bound molecule stays that long, every collision is assumed to count, less any that a calculated saddle before that state turns back. Otherwise it's the collisions times the chance of its likeliest reaction that leaves its central atom there. It has a range where a product can fall back or carry that atom off, or where the whole molecule, if it ignored its neighbours, would fill most sites but leaves within a second, as the further step that uses that state up takes a second or no time. Where r²SCAN+rVV10 has a by-product leave within that second, its calculated exit is the further step, and gives no range.", "log10_of_the_precursor's_uptake_on_Mo(110)_over_that_on_Si₂N₂O": {"r²SCAN+rVV10": [0.0, 0.5, 1.2], "rev-vdW-DF2": [0.3, 1.2, 1.9], "optB88-vdW": [0.0, 0.2, 0.8], "spread": [0.3, 1.0, 1.1]}, "at_400_C": "By r²SCAN+rVV10, on Mo(110) the precursor is taken up by reacting (MoOCl₄ → MoOCl₃* + Cl*), at about 10^4 s⁻¹. On Mo(110) DFT didn't search for a barrier on the way to that path's start, so the rate may be too high. On Si₂N₂O the precursor is taken up by reacting (O–H* + MoOCl₄ → O–MoOCl₃* + HCl), at about 10^4 s⁻¹. Its calculated uptake is within tenfold on the two by r²SCAN+rVV10 and optB88-vdW, but at least tenfold faster on Mo(110) by rev-vdW-DF2. It's over 1 s⁻¹ on both by all 3 methods."}}